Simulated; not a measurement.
{"formula": "Ca2CrO4(IO3)2·H2O", "space_group": "P2_1/c", "property": "refractive index and optical absorption", "method": {"name": "r²SCAN by independent particles, moved to HSE06's gap, without excitons, local fields, phonons or spin–orbit coupling", "program": "dft", "known_error": "In our tests on 54 crystals with direct gaps over 1.2 eV, it missed the refractive index measured below the gap by 3% on average, while Abbe numbers were about a quarter too high, and absorption near the edge was often only half the measured."}, "notes": ["If p, d or f levels of I form a band edge, spin–orbit coupling mixes them, which can brighten a weak or forbidden transition, though not one that parity forbids.", "The chromate ion also absorbs light below this gap, by an excitation within the ion, so the gap is no edge of absorption. The onsets and the Abbe number are then too high, and the index too low.", "The onsets share the error of HSE06's gap. We have no test on chromates, and in our tests on 35 oxides of other early transition metals with wide gaps, HSE06 lay 1.0 eV above the measured edge of absorption on average.", "Coordinates of k are in the reciprocal axes of the conventional cell.", "The remaining notes are on the crystal's structure and ground state.", "In a chromate or an alkali metal's vanadate, the gap in r²SCAN can be too wide, as four were by 15 to 23% in our tests."], "structure": {"cell": {"a": 10.089, "b": 7.262, "c": 13.987, "beta": 106.86}, "sites": [["Ca", "4e", 0.1018, 0.2414, 0.013], ["Ca", "4e", 0.3004, 0.0871, 0.2955], ["Cr", "4e", 0.4302, 0.2064, 0.5786], ["H", "4e", 0.4024, 0.0163, 0.863], ["H", "4e", 0.4244, 0.0638, 0.7605], ["I", "4e", 0.0521, 0.7043, 0.2727], ["I", "4e", 0.2581, 0.7398, 0.0755], ["O", "4e", 0.0477, 0.1935, 0.8431], ["O", "4e", 0.0937, 0.187, 0.1763], ["O", "4e", 0.1268, 0.5897, 0.8399], ["O", "4e", 0.1321, 0.5574, 0.0644], ["O", "4e", 0.1329, 0.5918, 0.5057], ["O", "4e", 0.274, 0.7001, 0.7039], ["O", "4e", 0.3209, 0.1572, 0.4694], ["O", "4e", 0.348, 0.1559, 0.1347], ["O", "4e", 0.3991, 0.1176, 0.8167], ["O", "4e", 0.4297, 0.699, 0.432], ["O", "4e", 0.4671, 0.0128, 0.6452]], "relaxed_in": "r²SCAN", "starting_structure": "a calculated one from the Materials Project"}, "values": {"refractive_index_at_long_wavelengths": 1.91, "electronic_permittivity": 3.65, "refractive_index_at_589_nm": 1.96, "refractive_index_at_589_nm_by_polarisation": {"at 23° from a": 1.95, "along b": 1.95, "at 40° from c": 1.99}, "birefringence_at_long_wavelengths": 0.035, "birefringence_at_589_nm": 0.035, "abbe_number": 24, "onset_of_direct_absorption_at_1_per_μm_eV": 4.26, "onset_above_band_gap_eV": 0.0, "onset_of_direct_absorption_at_10_per_μm_eV": 4.35, "direct_absorption_at_589_nm_per_μm": 0, "efficiency_of_an_ideal_solar_cell_0.5_μm_thick_by_direct_absorption_percent": 0.0}, "ground_state": {"method": "r²SCAN", "program": "dft", "energy_above_hull_meV_per_atom": 3, "magnetic_order": "none"}, "notes_on_the_results": {"notes": ["Every transition is moved up by 1.11 eV, which makes the least direct gap 4.26 eV, as in HSE06. That is also its band gap.", "The transition across r²SCAN's least direct gap, at a point near k = (0.42, 0.28, 0), is weak: its Kane energy 2|p|²/m is 0.04 eV, as a mean over polarisations. Several states lie at each end, and the Kane energy is summed over those at one end. The first transition at that point whose mean Kane energy is 1 eV or more lies 1.71 eV higher. But absorption is strong just above that gap, so the transition across the least direct gap doesn't describe the edge.", "The polarisations' onsets lie close together: their spread, from where one reaches 1 per μm to where all do, is 0.02 eV.", "Up to 11 eV, the mean ε₂, smoothed by 0.1 eV, has peaks of 2.9 at 4.8 eV, 4.5 at 6.8 eV, 4.4 at 8.6 eV and 2.9 at 10.4 eV."]}, "run_times": {"this_property": ["HSE06 single point with band energies (72 atoms, 9 k-points, bands at 9 k-points): 54 s on 32 vCPUs (AMD EPYC).", "r²SCAN single point with independent-particle optics (72 atoms, 24 k-points, 12-point k-mesh for the optics, 542 bands, k·p interpolation between the k-points): 2.4 min on 16 vCPUs (Intel Xeon).", "r²SCAN single point with independent-particle optics (72 atoms, 24 k-points, 1 k-point for the optics, 171 empty bands): 99 s on 16 vCPUs (Intel Xeon).", "Together these used 93 vCPU-minutes."]}}